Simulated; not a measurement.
{"formula": "In(TeO3)Br", "space_group": "P2_1/c", "property": "orbital make-up of the electronic states", "method": {"name": "r²SCAN+rVV10, with Löwdin's projections of the states", "program": "our DFT code", "known_error": "In our tests on 61 crystals, our DFT code and VASP agreed within 0.05 eV on a centre and 1 point on a share nine times in ten, but another choice of orbitals often changes a share by 10 to 60% of itself, and typically moves a centre by 0.1 eV, or by 0.3 for an early metal's d and 0.7 for a metal's p."}, "notes": ["Our DFT code projects the states on free atoms' orbitals, made orthogonal by Löwdin's method, and our own script averages over energy, so counts and shares are approximate.", "A shell's centre is the mean energy of the middle 80% of its filled states, over all its element's atoms, and its marks are the means around their 10% and 90% points. Its count includes its share of the bonds, so a formally empty shell has one too.", "What a shell has below the lowest energy that is counted, as in the 2s bands of N, O and F, is left out, so its count can be short.", "Energies are from the valence-band top, and states are counted down to −12 eV, or −17 for In 5s and Te 5s. A shell may have gaps between its marks, so its centre is a mean and needn't be a level. Weight in a distant band can pull a mark far out, and the centre too.", "The shares of the highest filled and the lowest empty state are means over any states that are degenerate with them. Those within 0.3 eV can differ, since a flatter band nearby can outweigh that state.", "The rest of the states lies in shells that aren't named, such as most elements' outer s, or in no orbital, as between the atoms.", "These states are calculated without spin–orbit coupling, which would split Br 4p, In 5p and Te 5p.", "The remaining notes are on the crystal's structure and ground state.", "The gap in r²SCAN+rVV10 is typically 20 to 30% too narrow, by our tests."], "values": {"filled_shells": {"In 5s": {"electrons_per_atom": 0.6, "centre_eV": -5.39, "lower_mark_eV": -9.5, "upper_mark_eV": -3.1}, "In 5p": {"electrons_per_atom": 0.8, "centre_eV": -3.39, "lower_mark_eV": -5.6, "upper_mark_eV": -1.5}, "Te 5s": {"electrons_per_atom": 1.4, "centre_eV": -8.02, "lower_mark_eV": -10.4, "upper_mark_eV": -0.6}, "Te 5p": {"electrons_per_atom": 1.9, "centre_eV": -4.17, "lower_mark_eV": -5.8, "upper_mark_eV": -1.1}, "Br 4p": {"electrons_per_atom": 5.4, "centre_eV": -1.35, "lower_mark_eV": -3.4, "upper_mark_eV": -0.4}, "O 2p": {"electrons_per_atom": 4.9, "centre_eV": -2.67, "lower_mark_eV": -5.9, "upper_mark_eV": -0.7}}, "shares_within_0.3_eV_of_the_valence_band_top_percent": {"O 2p": 49, "Br 4p": 34, "Te 5s": 8, "Te 5p": 5, "In 5p": 1, "the rest": 2}, "shares_within_0.3_eV_of_the_conduction_band_bottom_percent": {"Te 5p": 41, "In 5s": 20, "O 2p": 14, "Br 4p": 6, "In 5p": 2, "the rest": 16}, "shares_of_the_highest_filled_state_percent": {"O 2p": 60, "Br 4p": 20, "Te 5s": 12, "Te 5p": 6, "the rest": 3}, "shares_of_the_lowest_empty_state_percent": {"Te 5p": 31, "In 5s": 28, "O 2p": 15, "Br 4p": 8, "In 5p": 1, "the rest": 16}}, "structure": {"cell": {"a": 8.557, "b": 6.874, "c": 7.219, "beta": 103.05}, "sites": [["In", "4e", 0.1714, 0.2496, 0.2963], ["Te", "4e", 0.196, 0.7281, 0.5526], ["Br", "4e", 0.414, 0.2081, 0.6127], ["O", "4e", 0.0298, 0.2141, 0.5083], ["O", "4e", 0.1733, 0.5552, 0.7498], ["O", "4e", 0.176, 0.5544, 0.3444]], "relaxed_in": "r²SCAN+rVV10", "starting_structure": "a calculated one from the Materials Project"}, "ground_state": {"method": "r²SCAN+rVV10", "program": "our DFT code", "energy_above_hull_meV_per_atom": 0, "magnetic_order": "none"}, "run_times": {"this_property": ["Our DFT code, r²SCAN+rVV10 single point with density of states (24 atoms, 48 k-points, 448-point k-mesh for the density of states): 67 s on 16 vCPUs (AMD EPYC)."]}}